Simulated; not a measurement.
{"formula": "C7H7N3O3", "space_group": "Pmn2_1", "property": "band gap", "method": {"name": "HSE06, without phonons or spin–orbit coupling, but for the values that name the coupling", "program": "dft", "known_error": ""}, "notes": ["HSE06's band edges were sought on its k-mesh, at points where the ground state's bands lie at or near their edges, and where its own levels pointed to a narrower gap. So a place that symmetry doesn't fix is usually taken from those bands, and is only rough.", "Coordinates of k are in the reciprocal axes of the conventional cell."], "values": {"band_gap_eV": 3.42, "gap_type": "direct", "valence_top_at": "near k = (0, 0.33, 0)", "conduction_bottom_at": "near k = (0, 0.33, 0)", "least_direct_gap_eV": 3.42, "band_gap_with_spin_orbit_eV": 3.42}, "structure": {"cell": {"a": 8.126, "b": 7.027, "c": 6.656}, "sites": [["C", "2a", 0, 0.0507, 0], ["C", "2a", 0, 0.3454, 0.4524], ["C", "2a", 0, 0.4399, 0.2632], ["C", "4b", 0.1449, 0.2054, 0.7258], ["C", "4b", 0.1488, 0.2991, 0.5442], ["H", "2a", 0, 0.8993, 0.9631], ["H", "4b", 0.1105, 0.0876, 0.0835], ["H", "4b", 0.2554, 0.1644, 0.8069], ["H", "4b", 0.2653, 0.3344, 0.4751], ["O", "2a", 0, 0.8913, 0.4063], ["O", "4b", 0.134, 0.7536, 0.6487], ["N", "2a", 0, 0.1594, 0.8112], ["N", "2a", 0, 0.5144, 0.1086], ["N", "2a", 0, 0.7988, 0.5685]], "relaxed_in": "r²SCAN+rVV10", "starting_structure": "a measured one from the Crystallography Open Database"}, "ground_state": {"method": "r²SCAN+rVV10", "program": "dft", "energy_above_hull_meV_per_atom": 460, "band_gap_eV": 2.07, "magnetic_order": "none"}, "notes_on_the_results": {"notes": ["The valence bands are as high at the zone-boundary point k = (0, 0.5, 0), to within 0.01 eV.", "Spin–orbit coupling doesn't change the gap in r²SCAN on this structure, and so is taken not to change HSE06's.", "The remaining notes are on the crystal's structure and ground state.", "Its volume ends 5% smaller than in the measured structure from which it began. The calculation leaves out thermal and zero-point expansion."]}, "run_times": {"this_property": ["HSE06 single point with band energies (40 atoms, 36 k-points, bands at 7 k-points): 24 s on 16 vCPUs (AMD EPYC).", "r²SCAN single point (40 atoms, 36 k-points): 13 s on 4 vCPUs (AMD EPYC).", "r²SCAN single point (40 atoms, 96 k-points): 11 s on 16 vCPUs (AMD EPYC).", "r²SCAN single point with band energies, 2 runs (40 atoms, 36 k-points): 7 s (bands at 13 k-points) and 13 s (bands at 67 k-points) on 16 vCPUs (AMD EPYC).", "r²SCAN+SOC single point with band energies (40 atoms, 36 k-points, with a search for the band edges over many further k-points): 2.5 min on 16 vCPUs (AMD EPYC).", "Together these used 56 vCPU-minutes.", "Of these, the runs added for a study of the band edges with spin–orbit coupling (methods run: r²SCAN, r²SCAN+SOC) used 49 vCPU-minutes.", "A calculation may also rest on runs that weren't added for it."]}}